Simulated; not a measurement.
{"material": "amorphous Sb₄₀Ge₂₄Se₃₆", "nominal_atomic_percent": {"Ge": 24.0, "Sb": 40.0, "Se": 36.0}, "how_its_cells_were_made": "A learned potential (a NEP) cooled 6 melts of about 100 atoms (starting temperature 1200 K) at 0.7 K/ps, under 0.3 GPa, and another, PET-MAD, annealed them. VASP, in r²SCAN+rVV10 without spin, then relaxed each glass's atoms and volume at 0 K. The melts were cooled under a load, which was chosen to bring six trial glasses near their measured densities. So fast a quench leaves more disorder than a real glass has, and the composition may really crystallise or unmix.", "cell": "Number 3 of 6. One cell's values scatter about the glass's.", "atoms_in_the_cell": {"Ge": 24, "Sb": 40, "Se": 36}, "structure": {"method": "A learned potential's quench, last relaxed in r²SCAN+rVV10 by our DFT code.", "cubic_cell_side_angstrom": 14.32, "positions_angstrom": {"Ge": [[9.64, 1.57, 6.92], [3.42, 6.79, 4.7], [13.29, 3.87, 7.61], [0.14, 9.85, 2.51], [0.01, 10.63, 6.54], [2.29, 0.76, 3.36], [9.89, 4.85, 8.61], [6.72, 9.38, 14.2], [7.29, 6.67, 2.06], [11.79, 7.55, 10.19], [4.6, 13.67, 0.97], [12.22, 1.19, 13.91], [3.24, 10.62, 5.11], [8.95, 4.66, 5.04], [2.56, 12.1, 8.79], [0.51, 0.15, 11.54], [8.63, 11.85, 4.85], [5.34, 14.03, 9.04], [10.69, 3.97, 11.81], [9.53, 10.42, 11.74], [12.91, 3.66, 0.24], [9.79, 3.25, 1.38], [9.71, 13.73, 2.02], [7.44, 4.15, 1.92]], "Sb": [[12.93, 10.56, 0.41], [7.01, 12.29, 7.12], [3.69, 11.16, 1.19], [1.77, 11.93, 3.21], [3.61, 8.89, 12.15], [12.97, 0.2, 7.97], [2.3, 9.7, 7.51], [1.67, 5.64, 10.59], [6.82, 1.58, 12.89], [14.22, 7.06, 14.24], [1.27, 2.56, 5.13], [4.11, 6.77, 14.01], [14.09, 3.46, 10.3], [0.68, 9.15, 12.38], [1.86, 5.11, 13.42], [7.16, 2.6, 9.28], [2.72, 14.1, 6.99], [12.5, 12.23, 9.7], [9.76, 6.63, 3.38], [10.68, 9.78, 1.92], [13.52, 13.55, 1.03], [7.81, 8.11, 4.98], [11.28, 11.37, 4.21], [1.09, 1.53, 1.17], [0.2, 8.01, 9.82], [0.93, 4.47, 2.98], [4.34, 2.82, 11.99], [2.77, 0.21, 13.52], [4.98, 0.84, 3.12], [13.2, 8.95, 4.74], [4.77, 12.82, 5.29], [3.8, 4.88, 2.9], [8.41, 8.92, 8.68], [11.96, 14.07, 3.38], [6.07, 5.19, 12.53], [4.1, 3.39, 5.36], [8.8, 11.55, 0.69], [0.15, 13.26, 5.85], [3.81, 7.38, 9.73], [0.76, 6.63, 5.02]], "Se": [[11.94, 3.19, 2.47], [12.62, 5.59, 11.56], [10.62, 2.95, 5.29], [6.42, 13.46, 13.75], [7.09, 3.43, 4.18], [8.01, 5.24, 7.21], [9.73, 1.09, 0.13], [11.19, 8.88, 12.4], [0.72, 12.09, 10.46], [5.72, 2.7, 0.93], [10.29, 2.49, 9.04], [1.98, 12.0, 13.71], [8.14, 7.43, 14.21], [7.2, 9.97, 11.88], [10.64, 4.88, 14.13], [12.56, 10.23, 8.08], [7.42, 10.26, 3.47], [7.25, 1.5, 6.89], [0.93, 5.42, 7.29], [6.22, 9.85, 7.58], [9.13, 5.56, 10.73], [1.58, 8.05, 1.74], [6.07, 6.31, 10.2], [11.82, 5.89, 7.8], [10.56, 13.74, 6.92], [4.5, 2.31, 9.4], [9.75, 9.02, 6.44], [8.09, 14.0, 3.76], [7.37, 0.23, 10.43], [9.46, 11.16, 9.46], [4.5, 5.75, 6.54], [1.18, 1.23, 9.46], [12.33, 0.64, 11.55], [10.07, 12.41, 12.91], [4.24, 12.4, 10.46], [4.44, 8.84, 4.03]]}}, "density": {"method": "The volume that VASP's r²SCAN+rVV10 gave after the learned potential's quench.", "known_error": "It was about 4% under the measured density in 32 chalcogenide glasses and films.", "g_per_cm3": 5.35}, "thermal_conductivity": {"method": "Calculated by the harmonic theory of Allen and Feldman, in r²SCAN+rVV10 without spin, by our plane-wave PAW DFT code. That relaxed the cell's atoms again at its volume, to 0.003 eV/Å, and found its force constants by perturbation theory, at 300 eV and Γ. They were interpolated to 4×4×4 wavevectors. The long-ranged forces of the Born charges are left out in this cell, where the filled and empty levels at that k-point, which may be a defect's, lie within 0.5 eV, and the levels there are smeared by 0.05 eV. A mode's diffusivity sums its couplings to the others by the heat flux, and we gave that sum's delta function a Gaussian's standard deviation of 0.37 meV, which is four spacings of the lower half of the modes. The modes have Bose–Einstein statistics, and the structure is frozen at every temperature. Anharmonicity, the long free paths of sound waves, any electrons' heat and a film's interfaces are left out.", "known_error": "It usually reads low, and it failed its check on changes. For about 35 chalcogenide glasses and films at room temperature, it gave a median of about 0.75 of the measured value, and 0.6 to 1.15 for eight in ten. Most bulk selenides read about 0.7, as did Ge₂Sb₂Te₅, the best-measured film, while one laboratory's films and two Te-rich glasses mostly read high. It followed the changes among bulk Ge–Ga–Se glasses, but among like tellurides it did worse than assuming none. Other temperatures are unchecked, and many such glasses soften or crystallise below 600 K.", "at_300_k_w_per_m_k": 0.153, "along_x_y_and_z_at_300_k_w_per_m_k": [0.142, 0.15, 0.167], "by_temperature_w_per_m_k": {"100 K": 0.141, "150 K": 0.148, "200 K": 0.151, "250 K": 0.152, "300 K": 0.153, "400 K": 0.154, "500 K": 0.154, "600 K": 0.154}}, "run_times": ["r²SCAN+rVV10 relaxation, perturbation theory and Allen–Feldman sums in our DFT code (100 atoms): 951 s on 16 vCPUs (AMD EPYC)."]}